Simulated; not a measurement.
{"film": "amorphous InGaZnO₄ of low density (5.24 g/cm³)", "defect": "an added water molecule", "series": "Water molecules in amorphous InGaZnO₄ of low density (5.24 g/cm³), from site to site", "method": "Plane-wave PAW DFT in our DFT code, at the one k-point (¼, ¼, ¼) and at the film's own fixed lattice. r²SCAN found the structures, with the middle of a smooth cutoff at 330 eV in the searches and then at 540 eV. HSE06, DD-PBE0 and HISS are single points at those structures, at 510 eV. DD-PBE0 has 1/ε∞ = 0.307 of exact exchange, by the film's calculated ε∞, and HISS is a double range-separated hybrid. An even number of electrons was relaxed without spin, and then tested for a lower magnetic state in r²SCAN, but not in the hybrids. \"HSE06, relaxed\" is no single point, but has each structure converged again in HSE06. At each charge DFT relaxed starting structures about the site. Where a first round of those gave a form of the wanted sort, with an even number of electrons, a learned potential proposed more. The lowest form of that sort was taken, which needn't be the lowest in the cell. Where hops were searched, it then settled, step by step, into any lower minimum that it reaches with its charge kept, either over less than 0.2 eV or, if that minimum is no hop away, by a way no higher than its lowest hop. The film wasn't annealed about it. Only the neutral molecule was searched, whole or split into two hydroxyls. For those, each H in turn was also tried on every O within 6 Å of the chosen one, so they needn't be neighbours. The first starts lay within about 3.5 Å of the chosen O, and were followed wherever they relaxed to. No dispersion correction was added, which would lower a molecule's energy in the film. Its turning and rattling are treated as harmonic vibrations, which is crude in a wide void. A formation energy counts from the free molecule at rest. The edges are from a 2×2×2 mesh through Γ. Electrons that spread over more than a quarter of the atoms are the band's, and give no value. Atoms' charges and spins, lengths and harmonic wavenumbers are r²SCAN's, the last with all but the defect's own atoms held. A free energy adds the ideal gases, those atoms' modes and an O₂'s spin states, less the chosen O's three modes for each O of the film that those atoms include or replace, and no other change in the film's vibrations or edges. To see whether the glass itself had relaxed, each of r²SCAN's forms was undone and relaxed, which can miss a gain. A form one hop away wasn't, and may include one. It's the end of a hop that was recorded, and others may end lower. In, Ga and Zn count as bonded to O, F or N within 2.65, 2.35 and 2.5 Å, and to Cl within 0.35 more. Two anions are bonded within 2.1 Å, or 2.3 with Cl. A metal's count of O leaves out an added O₂. Its bond to O is broken or made if it passes that length by 0.15 Å on both sides. Coordinates are in Å from the middle of the defect's anions, or from the O that has most of a lone hole, as are a form's distances to the chosen site and to other forms. The film's change leaves out any atom that is added or taken out, with its bonds.", "film's_making": "The film is modelled by 8 cubic, periodic and stoichiometric cells of 168 atoms, with no surface and no hydrogen of their own. A learned potential cooled each from a melt, at 10 K/ps from 1,900 to 700 K, in a swollen box that it then released, which left it less dense, with wider voids. r²SCAN relaxed the cells to zero pressure, though a cube keeps a shear stress of about 1 GPa, and aged them: it put a vacancy (neutral, and +2) or a proton at each O, or a hydride beside each metal atom, relaxed, undid that and relaxed again, and kept any form that was over 0.04 eV lower with no O–O or metal–metal bond. A wider search can still find lower ones. A sputtered or ALD film isn't made so, and its structure may differ.", "known_errors": "At 30 sites of ten such defects in three compositions, r²SCAN's search was repeated with up to twice the starts and other random shakes. Of their 55 forms, 51 kept their energy within 0.05 eV. The other four differed by 0.3 to 0.5 eV (20 to 35% of r²SCAN's mean gap), two each way, so a search can miss a lower form. In cells four times as large, relaxed again in r²SCAN at the lower cutoff and with no new search, 55 formation energies moved by 0.13 eV, and 39 levels by 0.12 (root mean squares; both about 9% of that gap). Those of charged added O, of two holes and of two trapped electrons moved by up to 0.5. At the same structures, 16 r²SCAN levels differed in VASP by 0.04 eV, and 47 formation energies by 0.08 (root mean squares; 3 and 6% of that gap).", "lab_check": "No energy or level of this defect in an amorphous film was compared with a measurement, so those and their trends with composition are unchecked. In crystals, the enthalpies of making Zn(OH)₂, GaOOH and In(OH)₃ from their metals' oxides and water vapour were compared with measured ones, at 298 K and with r²SCAN's harmonic modes. HSE06's were 20% off (0.14 eV for each H₂O; a root mean square), within our bar of 0.2 eV, DD-PBE0's 19%, HISS's 18% and r²SCAN's 6%. HSE06's changes between metals were off by 97% of the measured changes (0.2 eV), which misses our bar of 50%, mostly as it binds GaOOH's water too weakly. The other hybrids' were about as far off, and r²SCAN's by 25%.", "cell": {"atoms": "In24 Ga24 Zn24 O96", "side_Å": 13.11, "film's_density_g/cm³": 5.24}, "site": "cell 2, site 76, an O that was chosen beside its cell's widest void", "cell's_gap_eV": {"r²SCAN": 1.27, "HSE06": 2.42, "DD-PBE0": 3.67, "HISS": 3.29, "HSE06, relaxed": 2.49}, "charges": [{"charge": "0", "starting_structures": "175", "it_is": "two hydroxyls", "its_anions": [{"atom": "O", "its_metals_(and_how_many_O_each_has)": "Zn at 1.99 Å (4 O), Zn at 2.04 Å (4 O), In at 2.25 Å (5 O)", "Bader_charge_e": -1.27}, {"atom": "O", "its_metals_(and_how_many_O_each_has)": "Zn at 2.02 Å (4 O), In at 2.18 Å (5 O)", "Bader_charge_e": -1.26}], "hydrogen": [{"nearest_O_Å": 0.973, "next_O_Å": 2.2, "between_those_O_Å": 3.15, "nearest_O's_metals": "Zn at 2.02 Å (4 O), In at 2.18 Å (5 O)", "other_H_Å": 2.346, "Bader_charge_e": 0.59}, {"nearest_O_Å": 0.979, "next_O_Å": 2.0, "between_those_O_Å": 2.85, "nearest_O's_metals": "Zn at 1.99 Å (4 O), Zn at 2.04 Å (4 O), In at 2.25 Å (5 O)", "other_H_Å": 2.346, "Bader_charge_e": 0.61}], "from_the_chosen_site_Å": 3.67, "film's_change": {"furthest_move": "Zn by 1.04 Å", "move_over_0.5_Å": "1 Zn and 1 In", "bonds_broken": "2 Zn–O", "bonds_made": "1 Zn–O"}, "atoms_within_3.5_Å_xyz": "H -0.51 -1.17 0.07; O 0.05 -1.13 -0.74; O -0.05 1.13 0.74; H -0.93 0.90 1.09; In 0.17 1.00 -1.43; Zn 1.67 -1.90 0.13; Zn 1.33 0.76 2.16; O -0.66 -2.02 1.87; O 2.07 -1.05 1.94; O 2.29 0.99 -1.93; Zn -0.11 -2.21 -2.46; O 0.37 -0.46 -3.31", "its_own_atoms'_wavenumbers_cm⁻¹": [3597, 3490, 1019, 942, 848, 525, 445, 416, 366, 317, 277, 210], "formation_energy_eV": {"r²SCAN": -1.14, "HSE06": -0.9, "DD-PBE0": -0.94, "HISS": -1.02, "HSE06, relaxed": -0.9}, "to_add_for_a_free_energy_eV": {"against": "0.01 bar of H₂O", "100 °C": 0.84}, "lowest_form_of_the_other_sort": {"it_is": "a whole molecule", "its_anions": [{"atom": "O", "its_metals_(and_how_many_O_each_has)": "In at 2.33 Å (5 O)", "Bader_charge_e": -1.24}], "hydrogen": [{"nearest_O_Å": 0.988, "next_O_Å": 1.83, "between_those_O_Å": 2.76, "nearest_O's_metals": "In at 2.33 Å (5 O)", "other_H_Å": 1.548, "Bader_charge_e": 0.64}, {"nearest_O_Å": 0.969, "next_O_Å": 2.31, "between_those_O_Å": 3.12, "nearest_O's_metals": "In at 2.33 Å (5 O)", "other_H_Å": 1.548, "Bader_charge_e": 0.61}], "from_the_chosen_site_Å": 2.9, "film's_change": {"furthest_move": "In by 0.28 Å"}, "its_own_atoms'_wavenumbers_cm⁻¹": [3701, 3307, 1626, 771, 548, 496, 274, 203, 77], "formation_energy_eV": {"r²SCAN": -1.08, "HSE06": -0.84, "DD-PBE0": -0.85, "HISS": -0.9, "HSE06, relaxed": -0.83}, "to_add_for_a_free_energy_eV": {"against": "0.01 bar of H₂O", "100 °C": 0.79}}}], "two_hydroxyls_over_the_whole_molecule_eV": {"r²SCAN": -0.06, "HSE06": -0.06, "DD-PBE0": -0.09, "HISS": -0.12, "HSE06, relaxed": -0.06}, "note_on_the_runs": "A run of rough relaxations has up to four, with the time of all and the steps of the longest.", "run_times": ["rough r²SCAN relaxations of a search, in our DFT code, 46 runs (168 to 171 atoms): 94 to 3,339 s each on 4 vCPUs (AMD EPYC, Intel Xeon).", "relaxations with a learned potential, and not DFT (171 atoms): 9 s on one shared H100.", "r²SCAN relaxation and single point, in our DFT code, 3 runs (168 to 171 atoms): 263 to 298 s each on 8 vCPUs (AMD EPYC, Intel Xeon).", "single points in HSE06, DD-PBE0, HISS, with the search for lower states, in our DFT code, 2 runs (171 atoms): 48 to 53 s each on one H100.", "HSE06 relaxation and single point, in our DFT code, 2 runs (171 atoms): 26 s each on one H100.", "r²SCAN force constants by finite differences, in our DFT code, 3 runs (168 to 171 atoms): 615 to 1,520 s each on 8 vCPUs (Intel Xeon).", "the molecule H₂O in each method, with its modes, in our DFT code (3 atoms): 365 s on 8 vCPUs (Intel Xeon).", "rough r²SCAN relaxations of a search, in our DFT code (168 atoms): 63 s on 8 vCPUs (AMD EPYC).", "single points in HSE06, DD-PBE0, HISS, with the search for lower states, in our DFT code (168 atoms): 43 s on one H200.", "HSE06 relaxation and single point, in our DFT code (168 atoms): 28 s on one H200.", "single points in r²SCAN, HSE06, DD-PBE0, HISS, with the search for lower states, in our DFT code (168 atoms): 124 s on one H200.", "single points in HSE06, with the search for lower states, in our DFT code (168 atoms): 39 s on one H200."]}